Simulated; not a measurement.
{"formula": "Rb3Ag(SeO4)2", "space_group": "P-3m1", "property": "Bader charges", "method": {"name": "r²SCAN, with Bader's analysis of the density", "program": "our DFT code", "known_error": "In our tests on over 100 crystals, our DFT code's and VASP's mean charges of an element differed by 0.01 e in the median, and by about 0.3 e at most, in perchlorates, where our DFT code's match a calculation with all the electrons."}, "notes": ["A Bader charge is not an oxidation state: in a salt it's usually smaller, and in an alloy it also counts how the atoms share the space.", "Our own script averages the atoms' charges, and gives any maximum of the density on a bond between two like atoms of a non-metal or metalloid to those atoms.", "The remaining notes are on the crystal's structure and ground state.", "r²SCAN puts Cu's and Ag's filled d levels too high, so such a compound's gap is typically 0.8 to 1.5 eV too narrow, and can close."], "values": {"mean_charges_e": {"Rb": 0.89, "Ag": 0.81, "Se": 2.91, "O": -1.16}, "mean_basin_volumes_Å3": {"Rb": 24.9, "Ag": 18.5, "Se": 8.4, "O": 16.9}}, "structure": {"cell": {"a": 6.014, "c": 7.818}, "sites": [["Rb", "1a", 0, 0, 0], ["Rb", "2d", "1/3", "2/3", 0.3335], ["Ag", "1b", 0, 0, 0.5], ["Se", "2d", "1/3", "2/3", 0.7742], ["O", "2d", "1/3", "2/3", 0.9828], ["O", "6i", 0.1843, 0.8157, 0.6986]], "relaxed_in": "r²SCAN", "starting_structure": "a calculated one from the Alexandria database"}, "ground_state": {"method": "r²SCAN", "program": "our DFT code", "energy_above_hull_meV_per_atom": 14, "magnetic_order": "none"}, "run_times": {"this_property": ["Our DFT code, r²SCAN single point with Bader charges (14 atoms, 144 k-points): 12 s on 4 vCPUs (Intel Xeon)."]}}